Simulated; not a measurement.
{"formula": "YMg2Zn", "space_group": "Cmcm", "property": "orbital make-up of the electronic states", "method": {"name": "r²SCAN, with Löwdin's projections of the states", "program": "our DFT code", "known_error": "In our tests on 61 crystals, our DFT code and VASP agreed within 0.05 eV on a centre and 1 point on a share nine times in ten, but another choice of orbitals often changes a share by 10 to 60% of itself, and typically moves a centre by 0.1 eV, or by 0.3 for an early metal's d and 0.7 for a metal's p."}, "notes": ["Our DFT code projects the states on free atoms' orbitals, made orthogonal by Löwdin's method, and our own script averages over energy, so counts and shares are approximate.", "A shell's centre is the mean energy of the middle 80% of its filled states, over all its element's atoms, and its marks are the means around their 10% and 90% points. Its count includes its share of the bonds, so a formally empty shell has one too.", "In our tests against measurement (in arXiv:1505.05245 and arXiv:2007.11150), r²SCAN put the d states of Zn and Cd 1.6 to 3.2 eV too high.", "Energies are from the Fermi level, and states are counted down to −17 eV. A shell may have gaps between its marks, so its centre is a mean and needn't be a level. Weight in a distant band can pull a mark far out, and the centre too.", "Densities of states are of both spins, and are converged to about 5%, except beside narrow peaks and in dips. Those at the Fermi level are averaged over about 0.1 eV, so beside a steep edge they take in its tail.", "The d shell of Y is wide enough to take in part of the neighbours' states, so its weight in the filled states and at the Fermi level can be too high."], "caution": "Some of these results are doubtful; see the notes after them.", "values": {"filled_shells": {"Y 4d": {"electrons_per_atom": 2.6, "centre_eV": -1.42, "lower_mark_eV": -4.0, "upper_mark_eV": -0.2}, "Zn 3d": {"electrons_per_atom": 10.0, "centre_eV": -7.38, "lower_mark_eV": -7.4, "upper_mark_eV": -7.3}}, "states_at_the_fermi_level_per_eV_per_atom": 0.43, "mean_states_per_eV_per_atom_in_ranges_from_the_fermi_level": {"−1.5 to 0 eV": 0.56, "−0.3 to 0 eV": 0.56, "0 to 0.3 eV": 0.38, "0 to 1.5 eV": 0.71}, "shares_at_the_fermi_level_percent": {"Y 4d": 57, "the rest": 43}, "states_at_the_fermi_level_per_eV_per_atom_of_its_element": {"Y 4d": 0.97, "Zn 3d": 0.005}}, "structure": {"cell": {"a": 4.131, "b": 10.868, "c": 8.094}, "sites": [["Y", "4c", 0, 0.0576, 0.25], ["Mg", "8f", 0, 0.3551, 0.0545], ["Zn", "4c", 0, 0.7671, 0.25]], "relaxed_in": "r²SCAN", "starting_structure": "a calculated one from the Alexandria database"}, "ground_state": {"method": "r²SCAN", "program": "our DFT code", "energy_above_hull_meV_per_atom": 31, "magnetic_order": "none"}, "notes_on_the_results": {"notes": ["Within 1.5 eV of the Fermi level the density of states, per eV and atom and averaged over about 0.1 eV, is highest (1.25) at +0.70 eV. It stays above half of that from +0.48 to +1.38 eV. Within 1.5 eV of the Fermi level it is lowest (0.37) at +0.20 eV.", "The rest of the states lies in shells that aren't named, such as most elements' outer s, or in no orbital, as between the atoms. At the Fermi level it is so large that the named shells are a poor description. Most metals' empty p shells aren't projected on, so their neighbours' counts and shares take in part of that weight."]}, "run_times": {"this_property": ["Our DFT code, r²SCAN single point with density of states (8 atoms, 405 k-points, 2,312-point k-mesh for the density of states): 22 s on 16 vCPUs (AMD EPYC)."]}}